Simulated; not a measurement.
{"formula": "La3Ge6N11", "space_group": "P4bm", "property": "electronic permittivity and Born charges", "method": {"name": "HSE06 perturbation theory, with the ions held, on the structure from r²SCAN", "program": "dft", "known_error": "In our tests of HSE06 on 19 crystals without moments, the electronic permittivity was typically 2% from the measured one, and at worst 35% too low."}, "notes": ["The indices and the reflectance, at normal incidence, hold well below the gap and above the vibrations, and the polarisability is by Clausius and Mossotti's relation. A single permittivity is a mean over directions, and the single index and the reflectance follow from the mean electronic permittivity. The principal indices are listed lowest first, and the birefringence is their spread.", "Tensors have x along a and y in the plane of a and b, and a Born tensor is that of the atom at its site's listed position, with a row for each direction of the field. An element's sites are numbered in the structure's order.", "The structure's stability wasn't tested in HSE06.", "The remaining notes are on the crystal's structure and ground state.", "The gap in r²SCAN is typically 20 to 30% too narrow, by our tests."], "caution": "Some of these results are doubtful; see the notes after them.", "structure": {"cell": {"a": 10.536, "c": 5.115}, "sites": [["La", "2a", 0, 0, 0], ["La", "4c", 0.1797, 0.6797, 0.0108], ["Ge", "4c", 0.3811, 0.8811, 0.063], ["Ge", "8d", 0.079, 0.2084, 0.547], ["N", "2b", 0.5, 0, 0.1143], ["N", "4c", 0.3487, 0.8487, 0.7108], ["N", "8d", 0.0788, 0.2214, 0.1877], ["N", "8d", 0.0804, 0.8177, 0.678]], "relaxed_in": "r²SCAN", "starting_structure": "a guess, made by putting other elements into another crystal's structure, and relaxing or resizing it with learned potentials"}, "values": {"electronic_permittivity": 5.22, "refractive_index": 2.28, "principal_refractive_indices": [2.255, 2.3, 2.3], "birefringence": 0.045, "reflectance_below_the_gap": 0.153, "electronic_polarisability_Å3_per_formula_unit": 39.6, "electronic_permittivity_tensor": [[5.29, 0, 0], [0, 5.29, 0], [0, 0, 5.08]], "born_charges_e": [{"site": "La1", "mean": 3.93, "tensor": [[4.22, -0.04, 0], [0.04, 4.22, 0], [0, 0, 3.33]]}, {"site": "La2", "mean": 4.0, "tensor": [[4.3, -0.31, -0.17], [-0.31, 4.3, -0.17], [-0.11, -0.11, 3.4]]}, {"site": "Ge1", "mean": 3.25, "tensor": [[3.42, 0.53, 0.29], [0.53, 3.42, 0.29], [-0.12, -0.12, 2.9]]}, {"site": "Ge2", "mean": 3.21, "tensor": [[3.25, 0.35, -0.03], [0.16, 2.84, -0.57], [0.09, -0.13, 3.55]]}, {"site": "N1", "mean": -3.07, "tensor": [[-3.93, -0.88, 0], [-0.88, -3.93, 0], [0, 0, -1.33]]}, {"site": "N2", "mean": -2.74, "tensor": [[-2.52, 0.57, -0.34], [0.57, -2.52, -0.34], [-0.25, -0.25, -3.18]]}, {"site": "N3", "mean": -2.79, "tensor": [[-2.51, -0.3, 0.17], [-0.24, -2.88, 0.31], [0.08, 0.29, -2.98]]}, {"site": "N4", "mean": -2.89, "tensor": [[-3.43, -0.09, -0.24], [-0.02, -2.61, 0.24], [-0.22, 0.15, -2.63]]}]}, "ground_state": {"method": "r²SCAN", "program": "dft", "energy_above_hull_meV_per_atom": 0, "magnetic_order": "none"}, "notes_on_the_results": {"notes": ["Those differ slightly, which adds to the error of any difference between the runs, and can by itself fail a check.", "The field's k-mesh was a little too coarse. So HSE06's response is corrected by two thirds of the change that r²SCAN shows from that mesh to a converged one, since HSE06's electronic permittivity changed by about that share in our tests. Uncorrected, the mean electronic permittivity is 5.07."]}, "run_times": {"this_property": ["HSE06 single point (40 atoms, 4 k-points): 48 s on 16 vCPUs (Intel Xeon).", "HSE06 DFPT permittivity and Born charges with their ground state (40 atoms, 4 k-points): 17 min on 16 vCPUs (Intel Xeon).", "r²SCAN DFPT permittivity and Born charges with their ground state (40 atoms, 4 k-points): 2.2 min on 16 vCPUs (Intel Xeon).", "r²SCAN DFPT permittivity and Born charges with their ground state (40 atoms, 24 k-points, further k-points of its own for the field's response): 46 s on 16 vCPUs (AMD EPYC).", "Together these used 5.6 vCPU-hours."]}}